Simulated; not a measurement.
{"formula": "Na2SrGeS4", "space_group": "R3c", "property": "orbital make-up of the electronic states", "method": {"name": "r²SCAN, with Löwdin's projections of the states", "program": "our DFT code", "known_error": "In our tests on 61 crystals, our DFT code and VASP agreed within 0.05 eV on a centre and 1 point on a share nine times in ten, but another choice of orbitals often changes a share by 10 to 60% of itself, and typically moves a centre by 0.1 eV, or by 0.3 for an early metal's d and 0.7 for a metal's p."}, "notes": ["Our DFT code projects the states on free atoms' orbitals, made orthogonal by Löwdin's method, and our own script averages over energy, so counts and shares are approximate.", "A shell's centre is the mean energy of the middle 80% of its filled states, over all its element's atoms, and its marks are the means around their 10% and 90% points. Its count includes its share of the bonds, so a formally empty shell has one too.", "Energies are from the valence-band top, and states are counted down to −17 eV. A shell may have gaps between its marks, so its centre is a mean and needn't be a level. Weight in a distant band can pull a mark far out, and the centre too.", "The shares of the highest filled and the lowest empty state are means over any states that are degenerate with them. Those within 0.3 eV can differ, since a flatter band nearby can outweigh that state.", "The rest of the states lies in shells that aren't named, such as most elements' outer s, or in no orbital, as between the atoms. Most metals' empty p shells aren't projected on, so their neighbours' counts and shares take in part of that weight.", "The empty d shell of Sr is projected on for the shares, and not for the counts.", "The d shell of Sr is wide enough to take in part of the neighbours' states, so its weight in the filled states can be too high.", "The remaining notes are on the crystal's structure and ground state.", "The gap in r²SCAN is typically 20 to 30% too narrow, by our tests."], "structure": {"cell": {"a": 23.673, "c": 6.948}, "sites": [["Na", "18b", 0.0064, 0.4648, 0], ["Na", "18b", 0.0673, 0.358, 0.8134], ["Sr", "18b", 0.145, 0.0103, 0.2739], ["Ge", "18b", -0.0003, 0.191, 0.7778], ["S", "18b", 0.002, 0.2532, 0.5322], ["S", "18b", 0.0082, 0.1064, 0.6821], ["S", "18b", 0.0741, 0.2534, 0.9915], ["S", "18b", 0.1852, 0.4258, 0.6112]], "relaxed_in": "r²SCAN", "starting_structure": "a measured one from the Crystallography Open Database"}, "values": {"filled_shells": {"Ge 4s": {"electrons_per_atom": 1.2, "centre_eV": -9.53, "lower_mark_eV": -13.2, "upper_mark_eV": -6.4}, "Ge 4p": {"electrons_per_atom": 2.2, "centre_eV": null, "lower_mark_eV": null, "upper_mark_eV": -2.7}, "S 3p": {"electrons_per_atom": 5.0, "centre_eV": -1.47, "lower_mark_eV": -3.9, "upper_mark_eV": -0.3}}, "shares_within_0.3_eV_of_the_valence_band_top_percent": {"S 3p": 96, "Sr 4d": 2, "the rest": 2}, "shares_within_0.3_eV_of_the_conduction_band_bottom_percent": {"S 3p": 38, "Ge 4s": 32, "Sr 4d": 10, "Ge 4p": 2, "the rest": 18}, "shares_of_the_highest_filled_state_percent": {"S 3p": 96, "Sr 4d": 2, "the rest": 1}, "shares_of_the_lowest_empty_state_percent": {"S 3p": 30, "Ge 4s": 22, "Sr 4d": 6, "Ge 4p": 3, "the rest": 39}}, "ground_state": {"method": "r²SCAN", "program": "our DFT code", "energy_above_hull_meV_per_atom": 0, "magnetic_order": "none"}, "notes_on_the_results": {"notes": ["Part of Ge 4p lies far down, among the s bands, which pull its lower mark down to −11.6 eV, and can pull its centre too, which comes out at −5.87 eV, so neither is given as a value."]}, "run_times": {"this_property": ["Our DFT code, r²SCAN single point with density of states, 2 runs (48 atoms, 4×4×4 k-mesh, 9×9×9 k-mesh for the density of states): 9.1 to 11 min each on 16 vCPUs (AMD EPYC).", "Of these, the runs added for the analysis of the shells (methods run: r²SCAN) used 3.0 vCPU-hours.", "Of these, the runs added for the analysis of the band edges (methods run: r²SCAN) used 2.4 vCPU-hours.", "A calculation may also rest on runs that weren't added for it."]}}